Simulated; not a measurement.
{"formula": "TaRuPdPt", "space_group": "Pmmm", "property": "optical response and colour of a metal", "method": {"name": "r²SCAN", "program": "dft", "known_error": "In our tests on 21 metals, its reflectance near 633 nm missed the measured one by 4 percentage points in the median, but by 19 to 28 in copper, TiN and AuAl₂, and in an earlier test by 38 in VN."}, "notes": ["The spectrum is that of independent particles, without local fields or spin–orbit coupling. The free electrons' damping isn't calculated, but taken as 0.1 eV. The transitions between bands are smeared by 0.1 eV, and their lifetimes, which would smooth peaks and dips, are left out.", "A reflectance is a flat surface's at normal incidence, and the colour is that of its mirror reflection in daylight. They and ε are means over polarisations. The film is free-standing and has that mean ε, and the sunlight is AM1.5G. The sphere is far smaller than the wavelength, and a value for a range is a mean over photon energy. The dip is the lowest clear local minimum from 390 to 750 nm, and its place is only rough.", "The lowest plasmon is taken as the first energy at which ε₁ rises through zero with an ε₂ under 2, or under 5 if that zero is sharp."], "values": {"unscreened_plasma_energy_of_free_electrons_eV": 4.53, "least_unscreened_plasma_energy_over_polarisations_eV": 3.89, "polarisation_of_plasmon_and_onset": "along c", "lowest_plasmon_eV": null, "interband_onset_eV": null, "reflectance_percent": {"450 nm": 59, "550 nm": 62, "633 nm": 62, "650 nm": 62}, "permittivity_at_633_nm": {"ε1": 12, "ε2": 42}, "dip_in_reflectance": {"wavelength_nm": 420, "reflectance_percent": 58}, "interband_ε2": {"0.5 eV": 25, "0.75 eV": 32, "1 eV": 37, "1.25 eV": 33, "1.5 eV": 34, "2 eV": 43, "3 eV": 27, "5 eV": 11}, "colour_CIELAB": {"L*": 83, "a*": -1, "b*": 2, "C*": 2}, "sunlight_absorbed_by_an_opaque_piece_percent": 39, "daylight_through_a_10_nm_film_percent": 10, "width_of_hyperbolic_range_eV": 0.0, "absorption_of_a_small_sphere_in_water_um2_per_um3": {"400 to 700 nm": 8.0, "700 to 1350 nm": 2.9}, "mean_interband_ε2_from_800_to_2500_nm": 33}, "structure": {"cell": {"a": 3.824, "b": 3.879, "c": 4.046}, "sites": [["Ta", "1a", 0, 0, 0], ["Ru", "1f", 0.5, 0.5, 0], ["Pd", "1g", 0, 0.5, 0.5], ["Pt", "1d", 0.5, 0, 0.5]], "relaxed_in": "r²SCAN", "starting_structure": "a calculated one from the Alexandria database"}, "ground_state": {"method": "r²SCAN", "program": "dft", "energy_above_hull_meV_per_atom": 55, "magnetic_order": "none"}, "notes_on_the_results": {"notes": ["The free electrons' plasma energy is 4.53 eV (3.9 along a, 3.9 along b and 5.6 along c). The plasmon is given for light polarised along c, where the crystal conducts best. That polarisation's ε₁ first rises through zero at 1.40 eV, but with an ε₂ of 26 that is too damped to count as a plasmon. That polarisation has no plasmon up to 24 eV.", "Up to 8 eV, the mean ε₂ of the transitions between bands has a local peak of 43 at 1.8 eV. For light polarised along c, the ε₂ of the transitions between bands is already over 1 at 0.3 eV, the lowest energy that is looked at, so no onset is given.", "At 633 nm, by axis, ε is 8.6 + 54i along a, 22 + 48i along b and 4.0 + 26i along c. Depending on the polarisation, it reflects 66% along a, 63% along b and 56% along c, a contrast of 11 points by the unrounded values.", "The absorption of a small sphere of it in water has no strong, clear peak between 0.5 and 5 eV, but rises to 43 μm² per μm³ by 5 eV. The sphere's plasmon needs ε₁ near −3.5 and a small ε₂.", "From 0.52 eV to 1.39 eV, ε₁ is negative for one polarisation and positive for another, and that is the widest of several such stretches. But to count as hyperbolic it has to be larger in size than ε₂ in both, and no such range is 0.05 eV wide. Within that stretch it comes nearest at 0.63 eV, where ε is 15 + 32i along a, 19 + 30i along b and −30 + 48i along c."]}, "run_times": {"this_property": ["r²SCAN single point with independent-particle optics (4 atoms, 972 k-points, 486-point k-mesh for the optics, 72 bands, k·p interpolation between the k-points): 62 s on 4 vCPUs (AMD EPYC)."]}}